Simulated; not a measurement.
{"formula": "Be4Te3Se", "space_group": "P-4m2", "property": "point defect", "of": {"defect": "interstitial H"}, "method": {"name": "HSE06 supercell at one k-point, with the atoms held where r²SCAN left them after a search in PBEsol, and corrected for its size", "program": "VASP 6.6.1, with our DFT code for the band gap and the permittivities, and pydefect 0.10.1 for the correction", "known_error": "Hydrogen's levels were 0.09 eV from measured ones on average in eight semiconductors."}, "notes": ["Charges from +1 to −1 were calculated, in a supercell of 64 atoms whose images lie 11.1 Å apart. There, at one mean-value k-point, away from Γ, VASP relaxed eleven defect structures with PBEsol, and then, with r²SCAN, the best at each charge that the defect held. A relaxation stops, often at its first step in the second functional, once it is predicted to gain under 4 meV more in the first or 8 meV in the second, and that gain is counted. One that runs out of steps may have up to 50 meV left. The size correction (after Kumagai and Oba) uses a static permittivity of 8.1 to 8.2 by axis.", "Only its likeliest places were calculated, so a lower one may have been missed. Only the nearest neighbours are listed, so longer bonds may be left out.", "The remaining notes are on the crystal's structure and ground state.", "The gap in r²SCAN is typically 20 to 30% too narrow, by our tests.", "With spin–orbit coupling a gap in r²SCAN is usually too narrow, so it needn't be nearer the real one than the gap without."], "caution": "Some of these results are doubtful; see the notes after them.", "structure": {"cell": {"a": 3.92, "c": 11.049}, "sites": [["Be", "2g", 0, 0.5, 0.13], ["Be", "2g", 0, 0.5, 0.6103], ["Te", "1a", 0, 0, 0], ["Te", "2f", 0.5, 0.5, 0.2595], ["Se", "1d", 0, 0, 0.5]], "relaxed_in": "r²SCAN", "starting_structure": "a calculated one, made by putting other elements into a structure from the Materials Project or the Crystallography Open Database and relaxing it with the learned potential PET-OMat"}, "values": {"host_band_gap_eV": 2.63, "stable_charges": [1, -1], "transition_levels": [{"charges": "+1/-1", "above_valence_band_eV": 0.95, "below_conduction_band_eV": 1.67}]}, "ground_state": {"method": "r²SCAN", "program": "our DFT code", "energy_above_hull_meV_per_atom": 28, "magnetic_order": "none"}, "notes_on_the_results": {"notes": ["VASP then ran HSE06 on three of the defect's structures and on the perfect cell, with the atoms held. Those are the states that were stable in r²SCAN or might become so, and the hybrid hasn't tested any other charge. The valence-band top is the perfect cell's highest level, moved by r²SCAN's step from its k-point to the true top, and the gap of 2.6 eV is HSE06's by our DFT code. These values leave out spin–orbit coupling, which narrows the ground state's gap by 0.28 eV.", "As the Fermi level rises through the gap, the defect's charge goes from +1 to −1. (+1/−1) lies 0.95 eV above the valence-band top and 1.67 eV below the conduction-band bottom. It takes more than one electron at once (negative U), and there the charge 0 lies 0.39 eV higher.", "Counting from the valence-band top, the study from r²SCAN's energies, in the same gap, has (+1/−1) at 0.94 eV.", "At a charge of +1, it has 1 Se at 1.50 Å, and one Be atom has moved 0.7 Å away from it. At a charge of −1, it has 2 Be at 1.46 Å.", "HSE06 often makes so wide a gap too narrow, by a few tenths of an eV or, in the widest, by over 2 eV, so levels may lie further from one edge or both than is given, and one just inside the true gap may be missed."]}, "run_times": {"this_property": ["Our DFT code, r²SCAN single point (8 atoms, 50 k-points): 6 s on 4 vCPUs (AMD EPYC).", "Our DFT code, HSE06 single point with band energies (8 atoms, 50 k-points, bands at 3 k-points): 40 s on 16 vCPUs (AMD EPYC).", "Our DFT code, r²SCAN single point with band energies (8 atoms, 128 k-points, bands at 4 k-points): 10 s on 4 vCPUs (AMD EPYC).", "Our DFT code, r²SCAN DFPT Γ-point phonons, permittivity and Born charges with their ground state (8 atoms, 100 k-points, further k-points of its own for the field's response): 30 s on 16 vCPUs (AMD EPYC).", "pydefect, finite-size charge corrections, 13 runs: 2 to 3 s each on 4 vCPUs (AMD EPYC), summing to 38 s.", "Its runs, timed or not, include those on the perfect crystal, and the semilocal search for the defect's structures."]}}